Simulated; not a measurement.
{"formula": "BaGa4Se7", "space_group": "Pc", "property": "a U for most anions' p and metals' d shells, and the gap", "method": {"name": "ACBN0, starting from the crystal as relaxed in r²SCAN+rVV10", "program": "Octopus 16.4; Quantum ESPRESSO 7.5", "run_in": "PBEsol+U by ACBN0", "as_run": ["Octopus calculated a U, less its J, for each shell below, from its own orbitals and occupations by ACBN0, self-consistently in PBEsol, without spin or spin–orbit coupling and with no atom moved."], "by_quantity": ["band gap: PBEsol with ACBN0's U's"], "in_general": "ACBN0 gives most anions' p shells and most metals' filled or filling d shells a U, from their Hartree–Fock energy, self-consistently in PBEsol without spin–orbit coupling. Its orbitals aren't orthogonalised, which can change gaps by 1 eV. A magnet starts from its ground state's order, and its orbitals' states aren't searched. On 67 crystals, four magnetic, our tests missed measured gaps by 0.5 eV on average, and by up to 2.4. Octopus calculates the U's and the bands, and Quantum ESPRESSO checks the gap with the same U's. Our own scripts read the gaps from them."}, "notes": ["Octopus calculated a U, less its J, for each shell below, from its own orbitals and occupations by ACBN0, self-consistently in PBEsol, without spin or spin–orbit coupling and with no atom moved.", "The band edges were sought on the k-mesh, and at the ground state's own edges and nearest valleys."], "values": {"band_gap_by_ACBN0_in_eV": 2.37, "mean_U_of_the_most_electronegative_anion's_p_shell_by_ACBN0_in_eV": 4.5}, "structure": {"cell": {"a": 7.648, "b": 6.523, "c": 14.711, "beta": 121.09}, "sites": [["Ba", "2a", 0, 0.1457, 0], ["Ga", "2a", 0.0737, 0.3431, 0.3194], ["Ga", "2a", 0.3287, 0.1359, 0.8219], ["Ga", "2a", 0.558, 0.3351, 0.3059], ["Ga", "2a", 0.5669, 0.4896, 0.0471], ["Se", "2a", 0.2387, 0.3928, 0.5048], ["Se", "2a", 0.2366, 0.481, 0.7373], ["Se", "2a", 0.4673, 0.0097, 0.2231], ["Se", "2a", 0.5622, 0.1339, 0.0082], ["Se", "2a", 0.7492, 0.4696, 0.7429], ["Se", "2a", 0.7826, 0.3514, 0.4929], ["Se", "2a", 0.9968, 0.0041, 0.7672]], "relaxed_in": "r²SCAN+rVV10", "starting_structure": "a measured one from the Crystallography Open Database"}, "notes_on_the_results": {"notes": ["Hubbard U: Ga1 3d 19.88, Ga2 3d 19.90, Ga3 3d 19.87, Ga4 3d 19.90, Se1 4p 4.46, Se2 4p 4.76, Se3 4p 4.36, Se4 4p 4.35, Se5 4p 4.63, Se6 4p 4.47 and Se7 4p 4.45 eV. No other shell gets one. A state counts towards a U by its share on that shell, so the U is smaller, often by half, where the shell's band mixes with another.", "Band gap: those U's give 2.37 eV (Quantum ESPRESSO, which checks it, gives 2.40 eV). It is direct. In plain PBEsol, on the same structure, the gap is 1.56 eV."]}, "run_times": {"this_calculation": ["Octopus, PBEsol ACBN0 self-consistent DFT+U ground state with a second run without U (24 atoms, 2×2×2 k-mesh, 38×46×74 real-space grid): 3.6 h on 32 vCPUs (Intel Xeon)."]}}